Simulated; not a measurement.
{"material": "monolayer SnS on Pt₃Sn(111)", "family": "contacts to monolayer semiconductors", "design": {"channel": "SnS", "contact": "Pt3Sn", "face": null}, "system": "monolayer SnS on Pt₃Sn(111)", "channel": "SnS", "contact": "Pt₃Sn", "contact_structure": "L1₂", "contact_face": "(111)", "method": "One unstrained sheet on a slab of the contact, relaxed in r²SCAN+rVV10 by our DFT code, with 0.1 eV of Gaussian smearing, from a structure that the learned potential PET-MAD had chosen and relaxed. The free sheet's HSE06 band edges, with spin–orbit shifts from r²SCAN in VASP, are placed by the electrostatic potential at the sheet's innermost atoms. The values are the cells' weighted mean.", "check_against_measurements": {"summary": "Against published spectra of 18 monolayers on clean conductors (such as those of Bruix et al.), hole barriers were 0.20 eV off (root mean square, and 0.64 at worst), and the change from one channel to another 0.13 eV off, while three monolayer transistors' electron barriers (Xing et al. and Liu et al.) were 0.16 to 0.63 eV under the calculated ones. The change from one contact to another is much less sure: in those spectra it was 0.23 eV off, no better than predicting no change (0.20), and in devices, mostly of thicker flakes that were calculated as one sheet, it was 0.34 eV off against 0.42, a gain that rests on one laboratory's series, with only 5 of 14 large calculated changes measured at half their size or more. One more measured contact gave no result, as its relaxation didn't settle. A later comparison, with one spectrum each of MoSSe, WSSe, PtTe₂, phosphorene, arsenene and PbI₂ (such as that of Sakano et al.), was worse: their hole barriers were 0.38 eV off (0.73 for phosphorene), and a change of channel 0.41 eV, against 0.73 for predicting none. Beyond those, only the dichalcogenides of Mo and W, PtSe₂, InSe and GaSe were compared. The other properties, the metallic compounds and most of the other contacts weren't.", "properties": {"electron barrier": {"bar": "missed, with an error of 0.23 eV in a change of contact in spectra, against 0.20 for predicting no change, though it met the bar in devices and, over all the spectra, for a change of channel", "least_change_taken_as_resolved": "0.45 eV"}, "hole barrier": {"bar": "missed, with an error of 0.23 eV in a change of contact in spectra, against 0.20 for predicting no change, though it met the bar in devices and, over all the spectra, for a change of channel", "least_change_taken_as_resolved": "0.45 eV"}}, "failed": {"a barrier's change between two contacts, against spectra": "an error in a change of 0.23 eV, against a bar of 0.40 and 0.20 for predicting no change, though it beat that against devices"}}, "limits": "This is an ideal, clean and static contact to an undoped sheet, unlike a metal that is evaporated straight onto one. The free sheet's edges are moved rigidly, which leaves out the contact's screening of the gap and the mixing of their states. Barriers read from transistors can be far lower. Only pure Fe, Co and Ni have spin, and no charge density wave is looked for, though a contact's free top layer can relax into one. The sheet can shift one thin slab's work function by up to about 0.3 eV.", "caution": "Some of these results are doubtful; see the notes after them.", "definitions": "The electron barrier is the sheet's conduction edge less the Fermi level, and the hole barrier the Fermi level less its valence edge. The spacing is between the two facing planes of atoms. The work of separation parts the two without letting either relax.", "free_sheet": {"structure": "puckered", "lattice_A": [3.959, 4.351], "ionisation_energy_eV": 5.134, "electron_affinity_eV": 2.996}, "values": {"electron_barrier_eV": 1.094, "hole_barrier_eV": 1.044, "work_function_of_slab_underside_eV": 5.211, "vacuum_level_change_on_adding_sheet_eV": -0.978, "rigid_work_of_separation_J_per_m2": 1.846, "spacing_between_outer_planes_A": 2.455}, "cells": [{"contact_thickness": "4 planes", "contact_strains": [0.0047, -0.0325], "area_A2": 189.48, "weight": 0.5, "values": {"electron_barrier_eV": 1.112, "hole_barrier_eV": 1.026, "work_function_of_slab_underside_eV": 5.226, "vacuum_level_change_on_adding_sheet_eV": -0.975, "rigid_work_of_separation_J_per_m2": 1.859, "spacing_between_outer_planes_A": 2.456}, "largest_force_eV_per_A": 0.04, "structure_from_learned_potential": {"cell_A": [[3.959, 8.701, 0.0], [-19.797, 4.351, 0.0], [0.0, 0.0, 27.324]], "symbols": ["Sn", "Sn", "S", "S", "Sn", "Sn", "S", "S", "Sn", "Sn", "S", "S", "Sn", "Sn", "S", "S", "Sn", "Sn", "S", "S", "Sn", "Sn", "S", "S", "Sn", "Sn", "S", "S", "Sn", "Sn", "S", "S", "Sn", "Sn", "S", "S", "Sn", "Sn", "S", "S", "Sn", "Sn", "S", "S", "Pt", "Pt", "Pt", "Pt", "Pt", "Pt", "Pt", "Pt", "Pt", "Pt", "Pt", "Pt", "Pt", "Pt", "Pt", "Pt", "Pt", "Pt", "Pt", "Pt", "Pt", "Sn", "Sn", "Sn", "Sn", "Sn", "Sn", "Sn", "Pt", "Pt", "Pt", "Pt", "Pt", "Pt", "Pt", "Pt", "Pt", "Pt", "Pt", "Pt", "Pt", "Pt", "Pt", "Pt", "Pt", "Pt", "Pt", "Pt", "Pt", "Sn", "Sn", "Sn", "Sn", "Sn", "Sn", "Sn", "Pt", "Pt", "Pt", "Pt", "Pt", "Pt", "Pt", "Pt", "Pt", "Pt", "Pt", "Pt", "Pt", "Pt", "Pt", "Pt", "Pt", "Pt", "Pt", "Pt", "Pt", "Sn", "Sn", "Sn", "Sn", "Sn", "Sn", "Sn", "Pt", "Pt", "Pt", "Pt", "Pt", "Pt", "Pt", "Pt", "Pt", "Pt", "Pt", "Pt", "Pt", "Pt", "Pt", "Pt", "Pt", "Pt", "Pt", "Pt", "Pt", "Sn", "Sn", "Sn", "Sn", "Sn", "Sn", "Sn"], "positions_A": [[-25.914, 12.653, 17.081], [-24.114, 14.288, 20.072], [-26.08, 12.622, 19.667], [-23.989, 14.473, 17.528], [-25.328, 16.461, 16.495], [-24.452, 19.044, 19.716], [-26.108, 17.164, 18.8], [-24.049, 19.698, 17.26], [-22.1, 11.939, 16.82], [-20.449, 14.231, 20.243], [-22.219, 12.447, 19.764], [-20.624, 15.29, 17.829], [-22.012, 17.408, 16.77], [-20.643, 19.012, 20.324], [-22.532, 17.368, 19.453], [-20.24, 19.194, 17.78], [-19.114, 13.684, 16.675], [-16.803, 14.245, 19.983], [-18.724, 12.673, 19.064], [-16.834, 14.964, 17.527], [-18.485, 17.027, 17.639], [-16.382, 18.67, 20.219], [-18.426, 17.106, 20.137], [-16.431, 18.763, 17.628], [-15.111, 11.812, 16.643], [-13.074, 14.319, 19.917], [-14.939, 12.596, 19.238], [-12.719, 14.464, 17.419], [-14.981, 16.816, 16.683], [-12.65, 18.458, 19.934], [-14.47, 16.563, 19.521], [-12.766, 18.736, 17.416], [-9.81, 8.736, 16.552], [-8.662, 10.337, 19.759], [-10.576, 8.67, 19.016], [-7.914, 10.261, 17.318], [-11.348, 12.31, 16.642], [-8.47, 14.256, 19.14], [-10.253, 12.361, 18.953], [-8.739, 15.182, 16.79], [-11.019, 16.33, 16.933], [-8.761, 18.69, 19.834], [-10.617, 16.823, 19.459], [-9.048, 19.18, 17.374], [-0.575, 5.524, 14.269], [-0.04, 0.015, 14.414], [-5.712, 8.092, 14.463], [-5.081, 2.418, 14.259], [-10.724, 10.592, 14.58], [-10.139, 4.958, 14.345], [-15.216, 7.567, 14.344], [-0.234, 2.76, 14.334], [-15.556, 10.292, 14.279], [-5.304, 5.24, 14.314], [-0.729, 8.295, 14.6], [-10.497, 7.734, 14.266], [-9.909, 2.134, 14.246], [-14.989, 4.669, 14.258], [2.025, 4.332, 14.336], [-13.289, 11.823, 14.376], [-3.06, 6.875, 14.34], [-2.502, 1.306, 14.274], [-8.213, 9.297, 14.252], [-7.559, 3.694, 14.516], [-12.644, 6.115, 14.431], [-2.824, 4.047, 14.575], [1.71, 7.067, 14.207], [-7.895, 6.487, 14.241], [-3.397, 9.616, 14.217], [-12.97, 9.044, 14.197], [-12.433, 3.386, 14.203], [-17.49, 5.89, 14.207], [2.64, 5.801, 11.928], [-16.592, 4.558, 11.928], [-2.451, 8.287, 11.928], [-1.885, 2.693, 11.928], [-7.542, 10.773, 11.928], [-6.976, 5.179, 11.928], [-12.066, 7.665, 11.928], [-16.874, 7.355, 11.928], [-12.349, 10.462, 11.928], [-2.168, 5.49, 11.928], [2.357, 8.598, 11.928], [-7.259, 7.976, 11.928], [-6.693, 2.382, 11.928], [-11.784, 4.869, 11.928], [-14.612, 8.908, 11.928], [-14.046, 3.315, 11.928], [0.094, 7.044, 11.928], [-19.137, 5.801, 11.928], [-4.996, 9.53, 11.928], [-4.431, 3.936, 11.928], [-9.521, 6.422, 11.928], [0.377, 4.247, 11.992], [-14.895, 11.705, 11.992], [-4.714, 6.733, 11.992], [-4.148, 1.14, 11.992], [-9.804, 9.219, 11.992], [-9.238, 3.626, 11.992], [-14.329, 6.112, 11.992], [-13.952, 10.359, 9.601], [-13.386, 4.765, 9.601], [0.754, 8.494, 9.601], [-18.477, 7.251, 9.601], [-8.296, 2.279, 9.601], [-3.771, 5.386, 9.601], [-8.861, 7.873, 9.601], [-13.669, 7.562, 9.601], [-9.144, 10.669, 9.601], [1.037, 5.697, 9.601], [-18.194, 4.454, 9.601], [-4.054, 8.183, 9.601], [-3.488, 2.59, 9.601], [-8.578, 5.076, 9.601], [-11.407, 9.116, 9.601], [-10.841, 3.522, 9.601], [-16.497, 11.602, 9.601], [-15.932, 6.008, 9.601], [-1.791, 9.737, 9.601], [-1.226, 4.144, 9.601], [-6.316, 6.63, 9.601], [-16.214, 8.805, 9.562], [-11.689, 11.912, 9.562], [-1.508, 6.94, 9.562], [-0.943, 1.347, 9.562], [-6.599, 9.426, 9.562], [-6.033, 3.833, 9.562], [-11.124, 6.319, 9.562], [-10.747, 10.566, 7.304], [-10.181, 4.972, 7.304], [0.0, 0.0, 7.304], [-15.272, 7.458, 7.304], [-5.091, 2.486, 7.304], [-0.566, 5.594, 7.304], [-5.656, 8.08, 7.304], [-10.464, 7.769, 7.304], [-9.898, 2.175, 7.304], [-15.554, 10.255, 7.304], [-14.989, 4.661, 7.304], [-0.848, 8.39, 7.304], [-0.283, 2.797, 7.304], [-5.373, 5.283, 7.304], [-8.202, 9.323, 7.304], [-7.636, 3.729, 7.304], [-13.292, 11.809, 7.304], [-12.726, 6.215, 7.304], [-2.545, 1.243, 7.304], [1.98, 4.351, 7.304], [-3.111, 6.837, 7.304], [-13.009, 9.012, 7.0], [-12.444, 3.418, 7.0], [1.697, 7.148, 7.0], [-17.534, 5.904, 7.0], [-3.394, 9.634, 7.0], [-2.828, 4.04, 7.0], [-7.919, 6.526, 7.0]]}, "structure_after_dft": {"cell_A": [[3.959, 8.701, 0.0], [-19.797, 4.351, 0.0], [0.0, 0.0, 27.324]], "symbols": ["Sn", "Sn", "S", "S", "Sn", "Sn", "S", "S", "Sn", "Sn", "S", "S", "Sn", "Sn", "S", "S", "Sn", "Sn", "S", "S", "Sn", "Sn", "S", "S", "Sn", "Sn", "S", "S", "Sn", "Sn", "S", "S", "Sn", "Sn", "S", "S", "Sn", "Sn", "S", "S", "Sn", "Sn", "S", "S", "Pt", "Pt", "Pt", "Pt", "Pt", "Pt", "Pt", "Pt", "Pt", "Pt", "Pt", "Pt", "Pt", "Pt", "Pt", "Pt", "Pt", "Pt", "Pt", "Pt", "Pt", "Sn", "Sn", "Sn", "Sn", "Sn", "Sn", "Sn", "Pt", "Pt", "Pt", "Pt", "Pt", "Pt", "Pt", "Pt", "Pt", "Pt", "Pt", "Pt", "Pt", "Pt", "Pt", "Pt", "Pt", "Pt", "Pt", "Pt", "Pt", "Sn", "Sn", "Sn", "Sn", "Sn", "Sn", "Sn", "Pt", "Pt", "Pt", "Pt", "Pt", "Pt", "Pt", "Pt", "Pt", "Pt", "Pt", "Pt", "Pt", "Pt", "Pt", "Pt", "Pt", "Pt", "Pt", "Pt", "Pt", "Sn", "Sn", "Sn", "Sn", "Sn", "Sn", "Sn", "Pt", "Pt", "Pt", "Pt", "Pt", "Pt", "Pt", "Pt", "Pt", "Pt", "Pt", "Pt", "Pt", "Pt", "Pt", "Pt", "Pt", "Pt", "Pt", "Pt", "Pt", "Sn", "Sn", "Sn", "Sn", "Sn", "Sn", "Sn"], "positions_A": [[-25.941, 12.791, 17.085], [-24.125, 14.352, 20.085], [-26.085, 12.675, 19.708], [-23.979, 14.522, 17.541], [-25.231, 16.51, 16.465], [-24.474, 19.086, 19.711], [-26.068, 17.184, 18.738], [-24.002, 19.741, 17.259], [-22.083, 11.938, 16.853], [-20.396, 14.226, 20.178], [-22.249, 12.554, 19.624], [-20.676, 15.464, 17.871], [-22.072, 17.632, 16.779], [-20.655, 19.093, 20.362], [-22.52, 17.444, 19.458], [-20.249, 19.311, 17.844], [-19.344, 13.866, 16.568], [-16.81, 14.335, 19.728], [-18.759, 12.749, 18.775], [-16.795, 15.094, 17.278], [-18.457, 17.12, 17.499], [-16.326, 18.553, 20.221], [-18.409, 17.098, 20.018], [-16.411, 18.802, 17.623], [-15.078, 11.668, 16.602], [-13.11, 14.246, 19.932], [-14.992, 12.603, 19.073], [-12.795, 14.524, 17.429], [-14.806, 16.888, 16.732], [-12.602, 18.352, 20.095], [-14.49, 16.541, 20.148], [-12.715, 18.619, 17.554], [-9.738, 8.88, 16.507], [-8.838, 10.315, 19.875], [-10.614, 8.603, 18.944], [-7.954, 10.353, 17.498], [-11.41, 12.299, 16.668], [-8.473, 14.218, 19.146], [-10.359, 12.371, 19.002], [-8.778, 15.122, 16.809], [-11.033, 16.317, 16.946], [-8.808, 18.526, 19.887], [-10.624, 16.648, 19.521], [-9.049, 19.104, 17.45], [-0.566, 5.539, 14.306], [-0.019, 0.006, 14.425], [-5.708, 8.11, 14.477], [-5.069, 2.453, 14.27], [-10.732, 10.63, 14.55], [-10.122, 4.989, 14.363], [-15.233, 7.538, 14.343], [-0.272, 2.767, 14.342], [-15.546, 10.275, 14.278], [-5.374, 5.272, 14.335], [-0.813, 8.324, 14.538], [-10.528, 7.759, 14.309], [-9.931, 2.144, 14.281], [-14.99, 4.678, 14.29], [2.004, 4.333, 14.28], [-13.274, 11.839, 14.408], [-3.107, 6.887, 14.389], [-2.511, 1.248, 14.242], [-8.215, 9.294, 14.264], [-7.572, 3.688, 14.452], [-12.642, 6.122, 14.427], [-2.843, 4.086, 14.425], [1.695, 7.081, 14.238], [-7.904, 6.528, 14.239], [-3.402, 9.631, 14.232], [-12.993, 9.049, 14.217], [-12.428, 3.402, 14.219], [-17.508, 5.909, 14.242], [2.64, 5.801, 11.932], [-16.592, 4.558, 11.932], [-2.451, 8.287, 11.932], [-1.885, 2.693, 11.932], [-7.542, 10.773, 11.932], [-6.976, 5.179, 11.932], [-12.066, 7.665, 11.932], [-16.874, 7.355, 11.932], [-12.349, 10.462, 11.932], [-2.168, 5.49, 11.932], [2.357, 8.598, 11.932], [-7.259, 7.976, 11.932], [-6.693, 2.382, 11.932], [-11.784, 4.869, 11.932], [-14.612, 8.908, 11.932], [-14.046, 3.315, 11.932], [0.094, 7.044, 11.932], [-19.137, 5.801, 11.932], [-4.996, 9.53, 11.932], [-4.431, 3.936, 11.932], [-9.521, 6.422, 11.932], [0.377, 4.247, 11.98], [-14.895, 11.705, 11.98], [-4.714, 6.733, 11.98], [-4.148, 1.14, 11.98], [-9.804, 9.219, 11.98], [-9.238, 3.626, 11.98], [-14.329, 6.112, 11.98], [-13.952, 10.359, 9.616], [-13.386, 4.765, 9.616], [0.754, 8.494, 9.616], [-18.477, 7.251, 9.616], [-8.296, 2.279, 9.616], [-3.771, 5.386, 9.616], [-8.861, 7.873, 9.616], [-13.669, 7.562, 9.616], [-9.144, 10.669, 9.616], [1.037, 5.697, 9.616], [-18.194, 4.454, 9.616], [-4.054, 8.183, 9.616], [-3.488, 2.59, 9.616], [-8.578, 5.076, 9.616], [-11.407, 9.116, 9.616], [-10.841, 3.522, 9.616], [-16.497, 11.602, 9.616], [-15.932, 6.008, 9.616], [-1.791, 9.737, 9.616], [-1.226, 4.144, 9.616], [-6.316, 6.63, 9.616], [-16.214, 8.805, 9.516], [-11.689, 11.912, 9.516], [-1.508, 6.94, 9.516], [-0.943, 1.347, 9.516], [-6.599, 9.426, 9.516], [-6.033, 3.833, 9.516], [-11.124, 6.319, 9.516], [-10.747, 10.566, 7.285], [-10.181, 4.972, 7.285], [0.0, 0.0, 7.285], [-15.272, 7.458, 7.285], [-5.091, 2.486, 7.285], [-0.566, 5.594, 7.285], [-5.656, 8.08, 7.285], [-10.464, 7.769, 7.285], [-9.898, 2.175, 7.285], [-15.554, 10.255, 7.285], [-14.989, 4.661, 7.285], [-0.848, 8.39, 7.285], [-0.283, 2.797, 7.285], [-5.373, 5.283, 7.285], [-8.202, 9.323, 7.285], [-7.636, 3.729, 7.285], [-13.292, 11.809, 7.285], [-12.726, 6.215, 7.285], [-2.545, 1.243, 7.285], [1.98, 4.351, 7.285], [-3.111, 6.837, 7.285], [-13.009, 9.012, 7.041], [-12.444, 3.418, 7.041], [1.697, 7.148, 7.041], [-17.534, 5.904, 7.041], [-3.394, 9.634, 7.041], [-2.828, 4.04, 7.041], [-7.919, 6.526, 7.041]]}}, {"contact_thickness": "5 planes", "contact_strains": [0.0047, -0.0325], "area_A2": 189.48, "weight": 0.5, "values": {"electron_barrier_eV": 1.077, "hole_barrier_eV": 1.061, "work_function_of_slab_underside_eV": 5.195, "vacuum_level_change_on_adding_sheet_eV": -0.981, "rigid_work_of_separation_J_per_m2": 1.832, "spacing_between_outer_planes_A": 2.454}, "largest_force_eV_per_A": 0.022, "structure_from_learned_potential": {"cell_A": [[3.959, 8.701, 0.0], [-19.797, 4.351, 0.0], [0.0, 0.0, 29.692]], "symbols": ["Sn", "Sn", "S", "S", "Sn", "Sn", "S", "S", "Sn", "Sn", "S", "S", "Sn", "Sn", "S", "S", "Sn", "Sn", "S", "S", "Sn", "Sn", "S", "S", "Sn", "Sn", "S", "S", "Sn", "Sn", "S", "S", "Sn", "Sn", "S", "S", "Sn", "Sn", "S", "S", "Sn", "Sn", "S", "S", "Pt", "Pt", "Pt", "Pt", "Pt", "Pt", "Pt", "Pt", "Pt", "Pt", "Pt", "Pt", "Pt", "Pt", "Pt", "Pt", "Pt", "Pt", "Pt", "Pt", "Pt", "Sn", "Sn", "Sn", "Sn", "Sn", "Sn", "Sn", "Pt", "Pt", "Pt", "Pt", "Pt", "Pt", "Pt", "Pt", "Pt", "Pt", "Pt", "Pt", "Pt", "Pt", "Pt", "Pt", "Pt", "Pt", "Pt", "Pt", "Pt", "Sn", "Sn", "Sn", "Sn", "Sn", "Sn", "Sn", "Pt", "Pt", "Pt", "Pt", "Pt", "Pt", "Pt", "Pt", "Pt", "Pt", "Pt", "Pt", "Pt", "Pt", "Pt", "Pt", "Pt", "Pt", "Pt", "Pt", "Pt", "Sn", "Sn", "Sn", "Sn", "Sn", "Sn", "Sn", "Pt", "Pt", "Pt", "Pt", "Pt", "Pt", "Pt", "Pt", "Pt", "Pt", "Pt", "Pt", "Pt", "Pt", "Pt", "Pt", "Pt", "Pt", "Pt", "Pt", "Pt", "Sn", "Sn", "Sn", "Sn", "Sn", "Sn", "Sn", "Pt", "Pt", "Pt", "Pt", "Pt", "Pt", "Pt", "Pt", "Pt", "Pt", "Pt", "Pt", "Pt", "Pt", "Pt", "Pt", "Pt", "Pt", "Pt", "Pt", "Pt", "Sn", "Sn", "Sn", "Sn", "Sn", "Sn", "Sn"], "positions_A": [[-25.914, 12.652, 19.449], [-24.115, 14.288, 22.441], [-26.078, 12.62, 22.035], [-23.991, 14.476, 19.896], [-25.329, 16.463, 18.865], [-24.454, 19.047, 22.082], [-26.11, 17.166, 21.169], [-24.054, 19.704, 19.626], [-22.096, 11.934, 19.194], [-20.449, 14.224, 22.619], [-22.224, 12.449, 22.13], [-20.62, 15.287, 20.205], [-22.004, 17.399, 19.138], [-20.646, 19.012, 22.692], [-22.535, 17.369, 21.818], [-20.238, 19.187, 20.149], [-19.106, 13.684, 19.05], [-16.804, 14.238, 22.36], [-18.724, 12.667, 21.44], [-16.836, 14.96, 19.905], [-18.483, 17.023, 20.02], [-16.374, 18.654, 22.599], [-18.425, 17.099, 22.515], [-16.432, 18.758, 20.008], [-15.114, 11.81, 19.013], [-13.073, 14.317, 22.291], [-14.939, 12.594, 21.61], [-12.722, 14.469, 19.791], [-14.979, 16.815, 19.052], [-12.648, 18.458, 22.309], [-14.47, 16.562, 21.908], [-12.77, 18.735, 19.791], [-9.808, 8.741, 18.92], [-8.664, 10.341, 22.13], [-10.576, 8.674, 21.384], [-7.91, 10.263, 19.69], [-11.352, 12.314, 19.012], [-8.47, 14.259, 21.508], [-10.252, 12.364, 21.323], [-8.742, 15.184, 19.158], [-11.022, 16.333, 19.303], [-8.762, 18.691, 22.204], [-10.617, 16.824, 21.829], [-9.05, 19.182, 19.744], [-0.576, 5.523, 16.638], [-0.043, 0.016, 16.786], [-5.71, 8.093, 16.831], [-5.081, 2.418, 16.628], [-10.722, 10.595, 16.952], [-10.138, 4.961, 16.716], [-15.214, 7.57, 16.713], [-0.233, 2.76, 16.705], [-15.556, 10.294, 16.649], [-5.301, 5.239, 16.683], [-0.724, 8.294, 16.98], [-10.499, 7.736, 16.637], [-9.91, 2.135, 16.616], [-14.99, 4.673, 16.627], [2.026, 4.333, 16.705], [-13.291, 11.826, 16.748], [-3.058, 6.876, 16.712], [-2.503, 1.31, 16.646], [-8.214, 9.297, 16.62], [-7.559, 3.696, 16.886], [-12.645, 6.114, 16.802], [-2.823, 4.047, 16.965], [1.708, 7.066, 16.576], [-7.894, 6.487, 16.613], [-3.394, 9.615, 16.587], [-12.968, 9.047, 16.567], [-12.432, 3.387, 16.573], [-17.491, 5.892, 16.577], [2.64, 5.801, 14.293], [-16.592, 4.558, 14.293], [-2.451, 8.287, 14.293], [-1.885, 2.693, 14.293], [-7.542, 10.773, 14.293], [-6.976, 5.179, 14.293], [-12.066, 7.665, 14.293], [-16.874, 7.355, 14.293], [-12.349, 10.462, 14.293], [-2.168, 5.49, 14.293], [2.357, 8.598, 14.293], [-7.259, 7.976, 14.293], [-6.693, 2.382, 14.293], [-11.784, 4.869, 14.293], [-14.612, 8.908, 14.293], [-14.046, 3.315, 14.293], [0.094, 7.044, 14.293], [-19.137, 5.801, 14.293], [-4.996, 9.53, 14.293], [-4.431, 3.936, 14.293], [-9.521, 6.422, 14.293], [0.377, 4.247, 14.355], [-14.895, 11.705, 14.355], [-4.714, 6.733, 14.355], [-4.148, 1.14, 14.355], [-9.804, 9.219, 14.355], [-9.238, 3.626, 14.355], [-14.329, 6.112, 14.355], [-13.952, 10.359, 11.949], [-13.386, 4.765, 11.949], [0.754, 8.494, 11.949], [-18.477, 7.251, 11.949], [-8.296, 2.279, 11.949], [-3.771, 5.386, 11.949], [-8.861, 7.873, 11.949], [-13.669, 7.562, 11.949], [-9.144, 10.669, 11.949], [1.037, 5.697, 11.949], [-18.194, 4.454, 11.949], [-4.054, 8.183, 11.949], [-3.488, 2.59, 11.949], [-8.578, 5.076, 11.949], [-11.407, 9.116, 11.949], [-10.841, 3.522, 11.949], [-16.497, 11.602, 11.949], [-15.932, 6.008, 11.949], [-1.791, 9.737, 11.949], [-1.226, 4.144, 11.949], [-6.316, 6.63, 11.949], [-16.214, 8.805, 11.944], [-11.689, 11.912, 11.944], [-1.508, 6.94, 11.944], [-0.943, 1.347, 11.944], [-6.599, 9.426, 11.944], [-6.033, 3.833, 11.944], [-11.124, 6.319, 11.944], [-10.747, 10.566, 9.614], [-10.181, 4.972, 9.614], [0.0, 0.0, 9.614], [-15.272, 7.458, 9.614], [-5.091, 2.486, 9.614], [-0.566, 5.594, 9.614], [-5.656, 8.08, 9.614], [-10.464, 7.769, 9.614], [-9.898, 2.175, 9.614], [-15.554, 10.255, 9.614], [-14.989, 4.661, 9.614], [-0.848, 8.39, 9.614], [-0.283, 2.797, 9.614], [-5.373, 5.283, 9.614], [-8.202, 9.323, 9.614], [-7.636, 3.729, 9.614], [-13.292, 11.809, 9.614], [-12.726, 6.215, 9.614], [-2.545, 1.243, 9.614], [1.98, 4.351, 9.614], [-3.111, 6.837, 9.614], [-13.009, 9.012, 9.594], [-12.444, 3.418, 9.594], [1.697, 7.148, 9.594], [-17.534, 5.904, 9.594], [-3.394, 9.634, 9.594], [-2.828, 4.04, 9.594], [-7.919, 6.526, 9.594], [-7.542, 10.773, 7.319], [-6.976, 5.179, 7.319], [-16.592, 4.558, 7.319], [-12.066, 7.665, 7.319], [-1.885, 2.693, 7.319], [2.64, 5.801, 7.319], [-2.451, 8.287, 7.319], [-7.259, 7.976, 7.319], [-6.693, 2.382, 7.319], [-12.349, 10.462, 7.319], [-11.784, 4.869, 7.319], [2.357, 8.598, 7.319], [-16.874, 7.355, 7.319], [-2.168, 5.49, 7.319], [-4.996, 9.53, 7.319], [-4.431, 3.936, 7.319], [-14.046, 3.315, 7.319], [-9.521, 6.422, 7.319], [0.66, 1.45, 7.319], [-14.612, 8.908, 7.319], [0.094, 7.044, 7.319], [-9.804, 9.219, 7.0], [-9.238, 3.626, 7.0], [-14.895, 11.705, 7.0], [-14.329, 6.112, 7.0], [-4.148, 1.14, 7.0], [0.377, 4.247, 7.0], [-4.714, 6.733, 7.0]]}, "structure_after_dft": {"cell_A": [[3.959, 8.701, 0.0], [-19.797, 4.351, 0.0], [0.0, 0.0, 29.692]], "symbols": ["Sn", "Sn", "S", "S", "Sn", "Sn", "S", "S", "Sn", "Sn", "S", "S", "Sn", "Sn", "S", "S", "Sn", "Sn", "S", "S", "Sn", "Sn", "S", "S", "Sn", "Sn", "S", "S", "Sn", "Sn", "S", "S", "Sn", "Sn", "S", "S", "Sn", "Sn", "S", "S", "Sn", "Sn", "S", "S", "Pt", "Pt", "Pt", "Pt", "Pt", "Pt", "Pt", "Pt", "Pt", "Pt", "Pt", "Pt", "Pt", "Pt", "Pt", "Pt", "Pt", "Pt", "Pt", "Pt", "Pt", "Sn", "Sn", "Sn", "Sn", "Sn", "Sn", "Sn", "Pt", "Pt", "Pt", "Pt", "Pt", "Pt", "Pt", "Pt", "Pt", "Pt", "Pt", "Pt", "Pt", "Pt", "Pt", "Pt", "Pt", "Pt", "Pt", "Pt", "Pt", "Sn", "Sn", "Sn", "Sn", "Sn", "Sn", "Sn", "Pt", "Pt", "Pt", "Pt", "Pt", "Pt", "Pt", "Pt", "Pt", "Pt", "Pt", "Pt", "Pt", "Pt", "Pt", "Pt", "Pt", "Pt", "Pt", "Pt", "Pt", "Sn", "Sn", "Sn", "Sn", "Sn", "Sn", "Sn", "Pt", "Pt", "Pt", "Pt", "Pt", "Pt", "Pt", "Pt", "Pt", "Pt", "Pt", "Pt", "Pt", "Pt", "Pt", "Pt", "Pt", "Pt", "Pt", "Pt", "Pt", "Sn", "Sn", "Sn", "Sn", "Sn", "Sn", "Sn", "Pt", "Pt", "Pt", "Pt", "Pt", "Pt", "Pt", "Pt", "Pt", "Pt", "Pt", "Pt", "Pt", "Pt", "Pt", "Pt", "Pt", "Pt", "Pt", "Pt", "Pt", "Sn", "Sn", "Sn", "Sn", "Sn", "Sn", "Sn"], "positions_A": [[-25.943, 12.791, 19.437], [-24.14, 14.359, 22.438], [-26.097, 12.675, 22.064], [-23.978, 14.524, 19.889], [-25.225, 16.518, 18.822], [-24.477, 19.081, 22.058], [-26.078, 17.188, 21.087], [-24.0, 19.737, 19.602], [-22.07, 11.945, 19.226], [-20.421, 14.233, 22.546], [-22.268, 12.555, 22.002], [-20.674, 15.451, 20.224], [-22.074, 17.627, 19.14], [-20.662, 19.101, 22.719], [-22.522, 17.44, 21.813], [-20.246, 19.306, 20.199], [-19.314, 13.85, 18.944], [-16.824, 14.314, 22.128], [-18.776, 12.738, 21.172], [-16.816, 15.084, 19.687], [-18.469, 17.111, 19.887], [-16.326, 18.546, 22.59], [-18.415, 17.092, 22.4], [-16.426, 18.79, 19.987], [-15.087, 11.662, 18.963], [-13.115, 14.252, 22.291], [-14.995, 12.606, 21.434], [-12.801, 14.531, 19.788], [-14.819, 16.878, 19.091], [-12.606, 18.37, 22.469], [-14.493, 16.549, 22.497], [-12.739, 18.645, 19.933], [-9.749, 8.896, 18.864], [-8.835, 10.327, 22.231], [-10.611, 8.615, 21.304], [-7.958, 10.359, 19.853], [-11.423, 12.312, 19.032], [-8.477, 14.236, 21.505], [-10.362, 12.386, 21.355], [-8.772, 15.169, 19.18], [-11.044, 16.338, 19.305], [-8.812, 18.532, 22.254], [-10.631, 16.662, 21.889], [-9.054, 19.11, 19.817], [-0.589, 5.512, 16.66], [-0.069, -0.024, 16.785], [-5.728, 8.093, 16.822], [-5.102, 2.439, 16.625], [-10.771, 10.608, 16.91], [-10.163, 4.976, 16.731], [-15.257, 7.505, 16.699], [-0.23, 2.747, 16.704], [-15.509, 10.252, 16.643], [-5.351, 5.263, 16.694], [-0.771, 8.307, 16.898], [-10.499, 7.744, 16.668], [-9.91, 2.136, 16.639], [-14.958, 4.659, 16.655], [2.013, 4.363, 16.647], [-13.28, 11.887, 16.783], [-3.095, 6.912, 16.754], [-2.515, 1.297, 16.61], [-8.215, 9.33, 16.626], [-7.581, 3.729, 16.795], [-12.65, 6.167, 16.794], [-2.855, 4.085, 16.845], [1.688, 7.066, 16.615], [-7.924, 6.534, 16.626], [-3.415, 9.633, 16.616], [-13.004, 9.04, 16.588], [-12.443, 3.409, 16.595], [-17.514, 5.91, 16.62], [2.64, 5.801, 14.294], [-16.592, 4.558, 14.294], [-2.451, 8.287, 14.294], [-1.885, 2.693, 14.294], [-7.542, 10.773, 14.294], [-6.976, 5.179, 14.294], [-12.066, 7.665, 14.294], [-16.874, 7.355, 14.294], [-12.349, 10.462, 14.294], [-2.168, 5.49, 14.294], [2.357, 8.598, 14.294], [-7.259, 7.976, 14.294], [-6.693, 2.382, 14.294], [-11.784, 4.869, 14.294], [-14.612, 8.908, 14.294], [-14.046, 3.315, 14.294], [0.094, 7.044, 14.294], [-19.137, 5.801, 14.294], [-4.996, 9.53, 14.294], [-4.431, 3.936, 14.294], [-9.521, 6.422, 14.294], [0.377, 4.247, 14.352], [-14.895, 11.705, 14.352], [-4.714, 6.733, 14.352], [-4.148, 1.14, 14.352], [-9.804, 9.219, 14.352], [-9.238, 3.626, 14.352], [-14.329, 6.112, 14.352], [-13.952, 10.359, 11.965], [-13.386, 4.765, 11.965], [0.754, 8.494, 11.965], [-18.477, 7.251, 11.965], [-8.296, 2.279, 11.965], [-3.771, 5.386, 11.965], [-8.861, 7.873, 11.965], [-13.669, 7.562, 11.965], [-9.144, 10.669, 11.965], [1.037, 5.697, 11.965], [-18.194, 4.454, 11.965], [-4.054, 8.183, 11.965], [-3.488, 2.59, 11.965], [-8.578, 5.076, 11.965], [-11.407, 9.116, 11.965], [-10.841, 3.522, 11.965], [-16.497, 11.602, 11.965], [-15.932, 6.008, 11.965], [-1.791, 9.737, 11.965], [-1.226, 4.144, 11.965], [-6.316, 6.63, 11.965], [-16.214, 8.805, 11.923], [-11.689, 11.912, 11.923], [-1.508, 6.94, 11.923], [-0.943, 1.347, 11.923], [-6.599, 9.426, 11.923], [-6.033, 3.833, 11.923], [-11.124, 6.319, 11.923], [-10.747, 10.566, 9.632], [-10.181, 4.972, 9.632], [0.0, 0.0, 9.632], [-15.272, 7.458, 9.632], [-5.091, 2.486, 9.632], [-0.566, 5.594, 9.632], [-5.656, 8.08, 9.632], [-10.464, 7.769, 9.632], [-9.898, 2.175, 9.632], [-15.554, 10.255, 9.632], [-14.989, 4.661, 9.632], [-0.848, 8.39, 9.632], [-0.283, 2.797, 9.632], [-5.373, 5.283, 9.632], [-8.202, 9.323, 9.632], [-7.636, 3.729, 9.632], [-13.292, 11.809, 9.632], [-12.726, 6.215, 9.632], [-2.545, 1.243, 9.632], [1.98, 4.351, 9.632], [-3.111, 6.837, 9.632], [-13.009, 9.012, 9.554], [-12.444, 3.418, 9.554], [1.697, 7.148, 9.554], [-17.534, 5.904, 9.554], [-3.394, 9.634, 9.554], [-2.828, 4.04, 9.554], [-7.919, 6.526, 9.554], [-7.542, 10.773, 7.311], [-6.976, 5.179, 7.311], [-16.592, 4.558, 7.311], [-12.066, 7.665, 7.311], [-1.885, 2.693, 7.311], [2.64, 5.801, 7.311], [-2.451, 8.287, 7.311], [-7.259, 7.976, 7.311], [-6.693, 2.382, 7.311], [-12.349, 10.462, 7.311], [-11.784, 4.869, 7.311], [2.357, 8.598, 7.311], [-16.874, 7.355, 7.311], [-2.168, 5.49, 7.311], [-4.996, 9.53, 7.311], [-4.431, 3.936, 7.311], [-14.046, 3.315, 7.311], [-9.521, 6.422, 7.311], [0.66, 1.45, 7.311], [-14.612, 8.908, 7.311], [0.094, 7.044, 7.311], [-9.804, 9.219, 7.027], [-9.238, 3.626, 7.027], [-14.895, 11.705, 7.027], [-14.329, 6.112, 7.027], [-4.148, 1.14, 7.027], [0.377, 4.247, 7.027], [-4.714, 6.733, 7.027]]}}], "notes_on_the_results": {"notes": ["in the first cell, the atoms of the sheet's lowest plane lie from 2.13 to 3.16 Å over the contact's top plane, and the barriers are means over places that differ by up to 0.36 eV", "in the second cell, the atoms of the sheet's lowest plane lie from 2.12 to 3.19 Å over the contact's top plane, and the barriers are means over places that differ by up to 0.37 eV", "a bond in the sheet has changed by over 10%, so the barriers only say where the free sheet's edges would lie"]}, "run_times": ["starting structure from the learned potential PET-MAD, 2 runs (156 to 184 atoms): 153 to 343 s each on 16 vCPUs (AMD EPYC, Intel Xeon).", "r²SCAN+rVV10 relaxation in our DFT code, 2 runs (156 to 184 atoms): 2,051 to 3,755 s each on 60 vCPUs (AMD EPYC).", "r²SCAN+rVV10 single point in our DFT code, 2 runs (156 to 184 atoms): 384 to 531 s each on 60 vCPUs (AMD EPYC, Intel Xeon).", "r²SCAN+rVV10 single points on the whole and its two parts in our DFT code, 2 runs (156 to 184 atoms): 944 to 1,119 s each on 60 vCPUs (AMD EPYC, Intel Xeon)."]}